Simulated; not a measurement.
{"formula": "K4Au2IBr", "space_group": "P2/m", "property": "relaxed structure and formation energy", "method": {"name": "r²SCAN+rVV10", "program": "our DFT code"}, "notes": ["A learned potential took the relaxation's first steps, and DFT finished it. No distortion of lower symmetry was looked for, except any that an order of spins or orbitals brings, so the crystal may be unstable against one.", "The values with spin–orbit coupling rest on a further run, with no atom moved. All the others leave it out. In our tests on six compounds, our DFT code and VASP differed by 0.01 eV per atom on average in the coupling's effect on the formation energy.", "The hull is built from a list of measured and predicted phases of these elements, in the same method. Most of those were relaxed by a learned potential and then loosely by DFT, which in a few left the potential's cell as it was.", "In our tests the cohesive energies of 22 transition metals missed by 0.4 eV per atom on average, and a compound carries its elements' errors in proportion.", "A label such as K1 counts that element's sites, in the structure's order.", "The formation energy is relative to bcc K, fcc Au, solid I₂ and solid Br₂.", "Our list of phases has no other structure of this formula, so none was compared.", "In our tests on compounds of Rh, Ir, Pd, Pt or Au with oxygen or a halogen, the gap in r²SCAN+rVV10 was typically 30 to 50% narrower than HSE06's, which may itself be too wide."], "structure": {"cell": {"a": 8.166, "b": 4.712, "c": 8.226, "beta": 109.3}, "sites": [["K", "2m", 0.2618, 0, 0.7578], ["K", "2n", 0.2585, 0.5, 0.2488], ["Au", "1a", 0, 0, 0], ["Au", "1e", 0.5, 0.5, 0], ["I", "1f", 0, 0.5, 0.5], ["Br", "1g", 0.5, 0, 0.5]], "relaxed_in": "r²SCAN+rVV10", "before_relaxation": {"source": "a calculated one from the Alexandria database", "space_group": "P2/m", "cell": {"a": 8.411, "b": 4.835, "c": 8.446, "beta": 109.24}, "sites": [["K", "2m", 0.2599, 0, 0.7545], ["K", "2n", 0.2593, 0.5, 0.252], ["Au", "1a", 0, 0, 0], ["Au", "1e", 0.5, 0.5, 0], ["I", "1f", 0, 0.5, 0.5], ["Br", "1g", 0.5, 0, 0.5]]}}, "values": {"formation_energy_eV_per_atom": -0.976, "energy_above_hull_meV_per_atom": 78, "cohesive_energy_eV_per_atom": 2.76, "band_gap_eV": 2.96, "gap_is_direct": true, "least_direct_gap_eV": 2.96, "density_g_per_cm3": 4.21, "volume_Å3_per_atom": 37.35, "magnetic_order": "none", "formation_energy_with_spin_orbit_eV_per_atom": -0.937, "band_gap_with_spin_orbit_eV": 2.86, "least_direct_gap_with_spin_orbit_eV": 2.86, "dimensions_of_bonding": 3, "is_polar": false, "nearest_neighbours_Å": {"K–Au": 3.28, "K–Br": 3.32, "K–I": 3.41}, "neighbours": {"K1": "3 Au (2 at 3.28 and 1 at 3.37 Å), 1 Br at 3.32 Å and 2 I at 3.41 Å", "K2": "3 Au (1 at 3.28 and 2 at 3.37 Å), 2 Br at 3.32 Å and 1 I at 3.41 Å", "Au1": "6 K at 3.37 Å [octahedron]", "Au2": "6 K at 3.28 Å [octahedron]", "I": "6 K at 3.41 Å [IK₆ octahedron]", "Br": "6 K at 3.32 Å [BrK₆ octahedron]"}, "lowest_mixture_of_other_formulas": [{"formula": "K3Au2", "space_group": "C2/c", "share_of_atoms": 0.25, "formation_energy_eV_per_atom": -0.233, "structure_is_from": "our own calculations"}, {"formula": "K2Au3", "space_group": "Immm", "share_of_atoms": 0.25, "formation_energy_eV_per_atom": -0.31, "structure_is_from": "the Materials Project"}, {"formula": "KBr", "space_group": "Fm-3m", "share_of_atoms": 0.25, "formation_energy_eV_per_atom": -1.979, "structure_is_from": "the Materials Project"}, {"formula": "KI", "space_group": "Fm-3m", "share_of_atoms": 0.25, "formation_energy_eV_per_atom": -1.693, "structure_is_from": "the Materials Project"}], "energy_above_that_mixture_meV_per_atom": 78}, "notes_on_the_results": {"notes": ["No moments survive from a start with parallel spins.", "The band gap is direct, at the zone-boundary point k = (0.5, 0.5, 0). Here k is in the reciprocal axes of the conventional cell."], "on_the_method": {"known_error": "On compounds with a large volume per atom in our tests, it missed measured formation enthalpies by 0.06 eV per atom and volumes by 1.7% on average. Its competing phases and elements may have used any of our builds. Put on one zero, their energies agreed within 0.13 meV per atom in nine of ten, but about one magnetic run in fifty ended in another state."}}, "run_times": {"relaxation_and_ground_state": ["The learned potential PET-MAD, first guess at the structure, which DFT may not use (8 atoms): 11 s on 4 vCPUs (AMD EPYC).", "Our DFT code, r²SCAN+rVV10 single point, 2 runs (8 atoms): 8 s (24 k-points) and 13 s (32 k-points, spin-polarised) on 4 vCPUs (Intel Xeon).", "Our DFT code, r²SCAN+rVV10 relaxation (8 atoms, 32 k-points, 5 steps): 15 s on 4 vCPUs (Intel Xeon).", "Our DFT code, r²SCAN+rVV10 relaxation (8 atoms, 120 k-points, 2 steps): 15 s on 16 vCPUs (Intel Xeon).", "Our DFT code, r²SCAN+rVV10 single point with band energies (8 atoms, 32 k-points, bands at 89 k-points): 7 s on 16 vCPUs (AMD EPYC).", "Our DFT code, r²SCAN+rVV10 single point with band energies (8 atoms, 32 k-points, bands at 17 k-points): 15 s on 4 vCPUs (Intel Xeon).", "Our DFT code, r²SCAN+rVV10+SOC single point with band energies (8 atoms, 24 k-points, bands at 12 k-points): 10 s on 16 vCPUs (Intel Xeon).", "Together these used 13 vCPU-minutes."]}}